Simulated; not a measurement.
{"series": "NH₂ on the dangling bonds in a stack of SiO₂ on the polar faces of 4H-SiC", "what_changes": "the site", "about": "These values are gathered from the members' own records, and the series may have further members that aren't given here. A pair of members is compared in the methods that have both. The methods disagree on it if two put it in opposite orders, each by more than any stated margin, and it's otherwise too close to tell if one is within that margin. Signs are counted likewise. A percentage is null where the mean size is within the margin. Agreement between methods doesn't show that they're right.", "quantities": [{"quantity": "the binding energy against the free atoms or radicals, in eV, with the Fermi level at mid-gap in 4H-SiC", "methods_and_checks": ["Plane-wave PAW DFT, with waves that fade out about a cutoff of 510 eV and end at 561, the one k-point (¼, ¼, ¼) and 0.01 eV of Gaussian smearing. The meta-GGA r²SCAN and the screened hybrid HSE06 each relaxed all the atoms, at a fixed lattice. The learned potential PET-MAD proposed the forms. Each defect is in its lowest held charge, and a group such as OH is whole unless a note says otherwise. A layer's band edges are calculated apart, in the same functional on a k-mesh, and lined up by the potential at its inner atoms. They are the bulk material's, and lack a thin layer's confinement, though a monolayer's are those of the lone sheet. A crystal's have r²SCAN's shift from spin–orbit coupling, which nothing else has, and a glass's lie in the tails of its bands. Against 10 measured activation energies of H₂'s reaction with dangling bonds and of the H's loss, with zero-point terms, HSE06 was 0.35 eV off on average (16% of their size). That missed our marks, but beat predicting no change between like cases. The others' mean misses were: HISS 0.36 eV (17%), r²SCAN 0.39 eV (18%). At the Si and Ge of a channel, its barriers counted from H₂ in the gas were on average 0.33 eV too low (21%), and its energies to free an H atom 0.48 eV too high (18%). Some of the measured barriers count from H₂ dissolved in the oxide, which could move that first error by 0.1 eV (6%) either way. Those are all in Si, SiGe, SiC or SiO₂, and no other material's, passivant's or step's energy was checked. r²SCAN's anharmonic X–H stretches were on average 2.6% from 12 measured ones, some of them on free surfaces. That failed our check, as it did no better between like cases than predicting no change. Against 10 measured levels of dangling bonds at Si and SiC under SiO₂, HSE06 was 0.58 eV off on average (28% of the gap). That failed our check, as it did no better between like cases than predicting no change. On Si its +1/0 levels were on average 0.31 eV too low (28%), and its 0/−1 levels 0.13 eV too high (12%). On SiC those of a C adatom over a second-layer C, which may not be the measured centre, were 2.01 eV too high (62%). On the hollow site, which was tried afterwards, its +1/0 level was 0.43 eV too low (13%), and its 0/−1 level 0.92 eV too high (28%). Against 46 measured levels of main-group defects in bulk crystals, placed in the middle of such stacks' channels, HSE06 gave a value for 43, and was 0.13 eV off on average (7% of the gap). That missed our marks, but beat predicting no change between like cases. Against 24 measured levels of transition metals placed likewise, HSE06 was 0.18 eV off on average (13% of the gap). That passed our check. Against 9 measured levels in insulators, which are less surely assigned, HSE06 gave a value for 7, and was 0.54 eV off on average (8% of the insulator's calculated gap), mostly too low. That missed our marks, but beat predicting no change between like cases. Against 36 measured valence offsets at insulators, HSE06 was 0.73 eV off on average (36% of their size), mostly too low. That missed our marks, but beat predicting no change between like cases. HSE06's isotropic hyperfine couplings were a median of 22% from 9 measured ones. That missed our marks, but beat predicting no change between like cases. For SiO₂ on the polar faces of 4H-SiC, the HSE06 barrier for holes from 4H-SiC into amorphous SiO₂, at its (0001) face, is 0.64 eV (23%) under the median of 4 laboratories' measurements, which span 1.1 eV. For SiO₂ on the polar faces of 4H-SiC, the HSE06 barrier for electrons from the valence edge of 4H-SiC into amorphous SiO₂, at its (0001) face, is 0.72 eV (12%) under one laboratory's measurement."], "members": [{"member": "a dangling bond on C, backed by three Si (a C adatom over a second-layer C), at H182, 0.4 Å into the amorphous SiO₂ from interface 1, the Si face, (0001), of 4H-SiC under SiO₂", "note": "At mid-gap HSE06 has the charge +1 when bare, and +1 with the passivant. The stack was built round an H atom at this site, so a larger passivant may have less room than one that was there as the insulator grew. In HSE06 the passivant isn't only a cap, as it also bonds to other atoms: in charge +2 and +1, Si176. Such a charge's energies aren't those of one bond. With the passivant: In HSE06's charge +2 and +1 every held start rebonded, so that the defect left the site at which it was made, or spread into the glass. A level to a charge that stayed includes that rearrangement, which needn't be undone when the carrier returns.", "HSE06": 2.97, "HISS": 3.08, "r²SCAN": 3.04}, {"member": "a dangling bond on C, backed by three Si, at H185, 1.0 Å into the 4H-SiC from interface 2, the C face, (000-1), of 4H-SiC under SiO₂", "note": "The stack was built round an H atom at this site, so a larger passivant may have less room than one that was there as the insulator grew. With the passivant: In HSE06's charge +2 every held start rebonded, so that the defect left the site at which it was made, or spread into the glass. A level to a charge that stayed includes that rearrangement, which needn't be undone when the carrier returns.", "HSE06": 2.38, "HISS": 2.41, "r²SCAN": 2.31}, {"member": "a dangling bond on C, backed by three Si, at H187, 0.9 Å into the 4H-SiC from interface 2, the C face, (000-1), of 4H-SiC under SiO₂", "note": "The stack was built round an H atom at this site, so a larger passivant may have less room than one that was there as the insulator grew.", "HSE06": 2.8, "HISS": 2.81, "r²SCAN": 2.74}, {"member": "a dangling bond on Si, backed by three C, at H183, 0.8 Å into the 4H-SiC from interface 1, the Si face, (0001), of 4H-SiC under SiO₂", "note": "At mid-gap HSE06 has the charge +1 when bare, and 0 with the passivant. The stack was built round an H atom at this site, so a larger passivant may have less room than one that was there as the insulator grew. In HSE06 the passivant isn't only a cap, as it also bonds to other atoms: in charge 0, Si220. Such a charge's energies aren't those of one bond.", "HSE06": 3.27, "HISS": 3.31, "r²SCAN": 3.49}, {"member": "a dangling bond on Si, backed by three O, at H189, 4.6 Å into the amorphous SiO₂ from interface 1, the Si face, (0001), of 4H-SiC under SiO₂", "note": "At mid-gap HSE06 has the charge +1 when bare, and 0 with the passivant. The stack was built round an H atom at this site, so a larger passivant may have less room than one that was there as the insulator grew.", "HSE06": 4.36, "HISS": 4.41, "r²SCAN": 4.68}], "agreement": {"margin": 0.05, "all methods": {"on_each_member's_sign": {"agree": 5, "disagree": 0}, "on_each_pair's_order": {"agree": 10, "disagree": 0}}, "HISS against HSE06": {"on_each_member's_sign": {"agree": 5, "disagree": 0}, "on_each_pair's_order": {"agree": 10, "disagree": 0}, "mean_difference": 0.048, "mean_absolute_difference_as_percent_of_the_mean_size": 1.5, "mean_absolute_difference_in_changes_between_members_as_percent_of_their_mean_size": 5.0}, "r²SCAN against HSE06": {"on_each_member's_sign": {"agree": 5, "disagree": 0}, "on_each_pair's_order": {"agree": 10, "disagree": 0}, "mean_difference": 0.096, "mean_absolute_difference_as_percent_of_the_mean_size": 4.7, "mean_absolute_difference_in_changes_between_members_as_percent_of_their_mean_size": 23.9}}}, {"quantity": "the energy that passivation takes up, in eV, with atoms exchanged with their elements and the Fermi level at mid-gap in 4H-SiC", "methods_and_checks": ["Plane-wave PAW DFT, with waves that fade out about a cutoff of 510 eV and end at 561, the one k-point (¼, ¼, ¼) and 0.01 eV of Gaussian smearing. The meta-GGA r²SCAN and the screened hybrid HSE06 each relaxed all the atoms, at a fixed lattice. The learned potential PET-MAD proposed the forms. Each defect is in its lowest held charge, and a group such as OH is whole unless a note says otherwise. A layer's band edges are calculated apart, in the same functional on a k-mesh, and lined up by the potential at its inner atoms. They are the bulk material's, and lack a thin layer's confinement, though a monolayer's are those of the lone sheet. A crystal's have r²SCAN's shift from spin–orbit coupling, which nothing else has, and a glass's lie in the tails of its bands. Against 10 measured activation energies of H₂'s reaction with dangling bonds and of the H's loss, with zero-point terms, HSE06 was 0.35 eV off on average (16% of their size). That missed our marks, but beat predicting no change between like cases. The others' mean misses were: HISS 0.36 eV (17%), r²SCAN 0.39 eV (18%). At the Si and Ge of a channel, its barriers counted from H₂ in the gas were on average 0.33 eV too low (21%), and its energies to free an H atom 0.48 eV too high (18%). Some of the measured barriers count from H₂ dissolved in the oxide, which could move that first error by 0.1 eV (6%) either way. Those are all in Si, SiGe, SiC or SiO₂, and no other material's, passivant's or step's energy was checked. r²SCAN's anharmonic X–H stretches were on average 2.6% from 12 measured ones, some of them on free surfaces. That failed our check, as it did no better between like cases than predicting no change. Against 10 measured levels of dangling bonds at Si and SiC under SiO₂, HSE06 was 0.58 eV off on average (28% of the gap). That failed our check, as it did no better between like cases than predicting no change. On Si its +1/0 levels were on average 0.31 eV too low (28%), and its 0/−1 levels 0.13 eV too high (12%). On SiC those of a C adatom over a second-layer C, which may not be the measured centre, were 2.01 eV too high (62%). On the hollow site, which was tried afterwards, its +1/0 level was 0.43 eV too low (13%), and its 0/−1 level 0.92 eV too high (28%). Against 46 measured levels of main-group defects in bulk crystals, placed in the middle of such stacks' channels, HSE06 gave a value for 43, and was 0.13 eV off on average (7% of the gap). That missed our marks, but beat predicting no change between like cases. Against 24 measured levels of transition metals placed likewise, HSE06 was 0.18 eV off on average (13% of the gap). That passed our check. Against 9 measured levels in insulators, which are less surely assigned, HSE06 gave a value for 7, and was 0.54 eV off on average (8% of the insulator's calculated gap), mostly too low. That missed our marks, but beat predicting no change between like cases. Against 36 measured valence offsets at insulators, HSE06 was 0.73 eV off on average (36% of their size), mostly too low. That missed our marks, but beat predicting no change between like cases. HSE06's isotropic hyperfine couplings were a median of 22% from 9 measured ones. That missed our marks, but beat predicting no change between like cases. For SiO₂ on the polar faces of 4H-SiC, the HSE06 barrier for holes from 4H-SiC into amorphous SiO₂, at its (0001) face, is 0.64 eV (23%) under the median of 4 laboratories' measurements, which span 1.1 eV. For SiO₂ on the polar faces of 4H-SiC, the HSE06 barrier for electrons from the valence edge of 4H-SiC into amorphous SiO₂, at its (0001) face, is 0.72 eV (12%) under one laboratory's measurement."], "members": [{"member": "a dangling bond on C, backed by three Si (a C adatom over a second-layer C), at H182, 0.4 Å into the amorphous SiO₂ from interface 1, the Si face, (0001), of 4H-SiC under SiO₂", "note": "At mid-gap HSE06 has the charge +1 when bare, and +1 with the passivant. The stack was built round an H atom at this site, so a larger passivant may have less room than one that was there as the insulator grew. In HSE06 the passivant isn't only a cap, as it also bonds to other atoms: in charge +2 and +1, Si176. Such a charge's energies aren't those of one bond. With the passivant: In HSE06's charge +2 and +1 every held start rebonded, so that the defect left the site at which it was made, or spread into the glass. A level to a charge that stayed includes that rearrangement, which needn't be undone when the carrier returns.", "HSE06": -1.49, "HISS": -1.73, "r²SCAN": -1.56}, {"member": "a dangling bond on C, backed by three Si, at H185, 1.0 Å into the 4H-SiC from interface 2, the C face, (000-1), of 4H-SiC under SiO₂", "note": "The stack was built round an H atom at this site, so a larger passivant may have less room than one that was there as the insulator grew. With the passivant: In HSE06's charge +2 every held start rebonded, so that the defect left the site at which it was made, or spread into the glass. A level to a charge that stayed includes that rearrangement, which needn't be undone when the carrier returns.", "HSE06": -0.9, "HISS": -1.06, "r²SCAN": -0.83}, {"member": "a dangling bond on C, backed by three Si, at H187, 0.9 Å into the 4H-SiC from interface 2, the C face, (000-1), of 4H-SiC under SiO₂", "note": "The stack was built round an H atom at this site, so a larger passivant may have less room than one that was there as the insulator grew.", "HSE06": -1.32, "HISS": -1.46, "r²SCAN": -1.26}, {"member": "a dangling bond on Si, backed by three C, at H183, 0.8 Å into the 4H-SiC from interface 1, the Si face, (0001), of 4H-SiC under SiO₂", "note": "At mid-gap HSE06 has the charge +1 when bare, and 0 with the passivant. The stack was built round an H atom at this site, so a larger passivant may have less room than one that was there as the insulator grew. In HSE06 the passivant isn't only a cap, as it also bonds to other atoms: in charge 0, Si220. Such a charge's energies aren't those of one bond.", "HSE06": -1.79, "HISS": -1.96, "r²SCAN": -2.01}, {"member": "a dangling bond on Si, backed by three O, at H189, 4.6 Å into the amorphous SiO₂ from interface 1, the Si face, (0001), of 4H-SiC under SiO₂", "note": "At mid-gap HSE06 has the charge +1 when bare, and 0 with the passivant. The stack was built round an H atom at this site, so a larger passivant may have less room than one that was there as the insulator grew.", "HSE06": -2.88, "HISS": -3.05, "r²SCAN": -3.2}], "agreement": {"margin": 0.05, "all methods": {"on_each_member's_sign": {"agree": 5, "disagree": 0}, "on_each_pair's_order": {"agree": 10, "disagree": 0}}, "HISS against HSE06": {"on_each_member's_sign": {"agree": 5, "disagree": 0}, "on_each_pair's_order": {"agree": 10, "disagree": 0}, "mean_difference": -0.176, "mean_absolute_difference_as_percent_of_the_mean_size": 10.5, "mean_absolute_difference_in_changes_between_members_as_percent_of_their_mean_size": 4.7}, "r²SCAN against HSE06": {"on_each_member's_sign": {"agree": 5, "disagree": 0}, "on_each_pair's_order": {"agree": 10, "disagree": 0}, "mean_difference": -0.096, "mean_absolute_difference_as_percent_of_the_mean_size": 8.8, "mean_absolute_difference_in_changes_between_members_as_percent_of_their_mean_size": 23.9}}}, {"quantity": "the level +2/+1 with the passivant, in eV over the valence edge of 4H-SiC", "methods_and_checks": ["Plane-wave PAW DFT, with waves that fade out about a cutoff of 510 eV and end at 561, the one k-point (¼, ¼, ¼) and 0.01 eV of Gaussian smearing. The meta-GGA r²SCAN and the screened hybrid HSE06 each relaxed all the atoms, at a fixed lattice. The learned potential PET-MAD proposed the forms. Each defect is in its lowest held charge, and a group such as OH is whole unless a note says otherwise. A layer's band edges are calculated apart, in the same functional on a k-mesh, and lined up by the potential at its inner atoms. They are the bulk material's, and lack a thin layer's confinement, though a monolayer's are those of the lone sheet. A crystal's have r²SCAN's shift from spin–orbit coupling, which nothing else has, and a glass's lie in the tails of its bands. Against 10 measured activation energies of H₂'s reaction with dangling bonds and of the H's loss, with zero-point terms, HSE06 was 0.35 eV off on average (16% of their size). That missed our marks, but beat predicting no change between like cases. The others' mean misses were: HISS 0.36 eV (17%), r²SCAN 0.39 eV (18%). At the Si and Ge of a channel, its barriers counted from H₂ in the gas were on average 0.33 eV too low (21%), and its energies to free an H atom 0.48 eV too high (18%). Some of the measured barriers count from H₂ dissolved in the oxide, which could move that first error by 0.1 eV (6%) either way. Those are all in Si, SiGe, SiC or SiO₂, and no other material's, passivant's or step's energy was checked. r²SCAN's anharmonic X–H stretches were on average 2.6% from 12 measured ones, some of them on free surfaces. That failed our check, as it did no better between like cases than predicting no change. Against 10 measured levels of dangling bonds at Si and SiC under SiO₂, HSE06 was 0.58 eV off on average (28% of the gap). That failed our check, as it did no better between like cases than predicting no change. On Si its +1/0 levels were on average 0.31 eV too low (28%), and its 0/−1 levels 0.13 eV too high (12%). On SiC those of a C adatom over a second-layer C, which may not be the measured centre, were 2.01 eV too high (62%). On the hollow site, which was tried afterwards, its +1/0 level was 0.43 eV too low (13%), and its 0/−1 level 0.92 eV too high (28%). Against 46 measured levels of main-group defects in bulk crystals, placed in the middle of such stacks' channels, HSE06 gave a value for 43, and was 0.13 eV off on average (7% of the gap). That missed our marks, but beat predicting no change between like cases. Against 24 measured levels of transition metals placed likewise, HSE06 was 0.18 eV off on average (13% of the gap). That passed our check. Against 9 measured levels in insulators, which are less surely assigned, HSE06 gave a value for 7, and was 0.54 eV off on average (8% of the insulator's calculated gap), mostly too low. That missed our marks, but beat predicting no change between like cases. Against 36 measured valence offsets at insulators, HSE06 was 0.73 eV off on average (36% of their size), mostly too low. That missed our marks, but beat predicting no change between like cases. HSE06's isotropic hyperfine couplings were a median of 22% from 9 measured ones. That missed our marks, but beat predicting no change between like cases. For SiO₂ on the polar faces of 4H-SiC, the HSE06 barrier for holes from 4H-SiC into amorphous SiO₂, at its (0001) face, is 0.64 eV (23%) under the median of 4 laboratories' measurements, which span 1.1 eV. For SiO₂ on the polar faces of 4H-SiC, the HSE06 barrier for electrons from the valence edge of 4H-SiC into amorphous SiO₂, at its (0001) face, is 0.72 eV (12%) under one laboratory's measurement."], "members": [{"member": "a dangling bond on C, backed by three Si (a C adatom over a second-layer C), at H182, 0.4 Å into the amorphous SiO₂ from interface 1, the Si face, (0001), of 4H-SiC under SiO₂", "note": "The stack was built round an H atom at this site, so a larger passivant may have less room than one that was there as the insulator grew. In HSE06 the passivant isn't only a cap, as it also bonds to other atoms: in charge +2 and +1, Si176. Such a charge's energies aren't those of one bond. With the passivant: In HSE06's charge +2 and +1 every held start rebonded, so that the defect left the site at which it was made, or spread into the glass. A level to a charge that stayed includes that rearrangement, which needn't be undone when the carrier returns.", "HSE06": 1.09, "HISS": 1.36, "TASK": 0.61, "r²SCAN": 0.57}, {"member": "a dangling bond on C, backed by three Si, at H185, 1.0 Å into the 4H-SiC from interface 2, the C face, (000-1), of 4H-SiC under SiO₂", "note": "The stack was built round an H atom at this site, so a larger passivant may have less room than one that was there as the insulator grew. With the passivant: In HSE06's charge +2 every held start rebonded, so that the defect left the site at which it was made, or spread into the glass. A level to a charge that stayed includes that rearrangement, which needn't be undone when the carrier returns.", "HSE06": -0.4, "HISS": -0.29, "TASK": -0.74}, {"member": "a dangling bond on C, backed by three Si, at H187, 0.9 Å into the 4H-SiC from interface 2, the C face, (000-1), of 4H-SiC under SiO₂", "note": "The stack was built round an H atom at this site, so a larger passivant may have less room than one that was there as the insulator grew.", "HSE06": -0.35, "HISS": -0.32, "TASK": -0.54}], "agreement": {"margin": 0.05, "HISS against HSE06": {"on_each_member's_sign": {"agree": 3, "disagree": 0}, "on_each_pair's_order": {"agree": 2, "disagree": 0, "too_close_to_tell": 1}, "mean_difference": 0.137, "mean_absolute_difference_as_percent_of_the_mean_size": 22.3, "mean_absolute_difference_in_changes_between_members_as_percent_of_their_mean_size": 16.1}, "TASK against HSE06": {"on_each_member's_sign": {"agree": 3, "disagree": 0}, "on_each_pair's_order": {"agree": 2, "disagree": 0, "too_close_to_tell": 1}, "mean_difference": -0.337, "mean_absolute_difference_as_percent_of_the_mean_size": 54.9, "mean_absolute_difference_in_changes_between_members_as_percent_of_their_mean_size": 19.5}}}, {"quantity": "the level +1/0 with the passivant, in eV over the valence edge of 4H-SiC", "methods_and_checks": ["Plane-wave PAW DFT, with waves that fade out about a cutoff of 510 eV and end at 561, the one k-point (¼, ¼, ¼) and 0.01 eV of Gaussian smearing. The meta-GGA r²SCAN and the screened hybrid HSE06 each relaxed all the atoms, at a fixed lattice. The learned potential PET-MAD proposed the forms. Each defect is in its lowest held charge, and a group such as OH is whole unless a note says otherwise. A layer's band edges are calculated apart, in the same functional on a k-mesh, and lined up by the potential at its inner atoms. They are the bulk material's, and lack a thin layer's confinement, though a monolayer's are those of the lone sheet. A crystal's have r²SCAN's shift from spin–orbit coupling, which nothing else has, and a glass's lie in the tails of its bands. Against 10 measured activation energies of H₂'s reaction with dangling bonds and of the H's loss, with zero-point terms, HSE06 was 0.35 eV off on average (16% of their size). That missed our marks, but beat predicting no change between like cases. The others' mean misses were: HISS 0.36 eV (17%), r²SCAN 0.39 eV (18%). At the Si and Ge of a channel, its barriers counted from H₂ in the gas were on average 0.33 eV too low (21%), and its energies to free an H atom 0.48 eV too high (18%). Some of the measured barriers count from H₂ dissolved in the oxide, which could move that first error by 0.1 eV (6%) either way. Those are all in Si, SiGe, SiC or SiO₂, and no other material's, passivant's or step's energy was checked. r²SCAN's anharmonic X–H stretches were on average 2.6% from 12 measured ones, some of them on free surfaces. That failed our check, as it did no better between like cases than predicting no change. Against 10 measured levels of dangling bonds at Si and SiC under SiO₂, HSE06 was 0.58 eV off on average (28% of the gap). That failed our check, as it did no better between like cases than predicting no change. On Si its +1/0 levels were on average 0.31 eV too low (28%), and its 0/−1 levels 0.13 eV too high (12%). On SiC those of a C adatom over a second-layer C, which may not be the measured centre, were 2.01 eV too high (62%). On the hollow site, which was tried afterwards, its +1/0 level was 0.43 eV too low (13%), and its 0/−1 level 0.92 eV too high (28%). Against 46 measured levels of main-group defects in bulk crystals, placed in the middle of such stacks' channels, HSE06 gave a value for 43, and was 0.13 eV off on average (7% of the gap). That missed our marks, but beat predicting no change between like cases. Against 24 measured levels of transition metals placed likewise, HSE06 was 0.18 eV off on average (13% of the gap). That passed our check. Against 9 measured levels in insulators, which are less surely assigned, HSE06 gave a value for 7, and was 0.54 eV off on average (8% of the insulator's calculated gap), mostly too low. That missed our marks, but beat predicting no change between like cases. Against 36 measured valence offsets at insulators, HSE06 was 0.73 eV off on average (36% of their size), mostly too low. That missed our marks, but beat predicting no change between like cases. HSE06's isotropic hyperfine couplings were a median of 22% from 9 measured ones. That missed our marks, but beat predicting no change between like cases. For SiO₂ on the polar faces of 4H-SiC, the HSE06 barrier for holes from 4H-SiC into amorphous SiO₂, at its (0001) face, is 0.64 eV (23%) under the median of 4 laboratories' measurements, which span 1.1 eV. For SiO₂ on the polar faces of 4H-SiC, the HSE06 barrier for electrons from the valence edge of 4H-SiC into amorphous SiO₂, at its (0001) face, is 0.72 eV (12%) under one laboratory's measurement."], "members": [{"member": "a dangling bond on C, backed by three Si (a C adatom over a second-layer C), at H182, 0.4 Å into the amorphous SiO₂ from interface 1, the Si face, (0001), of 4H-SiC under SiO₂", "note": "The stack was built round an H atom at this site, so a larger passivant may have less room than one that was there as the insulator grew. In HSE06 the passivant isn't only a cap, as it also bonds to other atoms: in charge +2 and +1, Si176. Such a charge's energies aren't those of one bond. With the passivant: In HSE06's charge +2 and +1 every held start rebonded, so that the defect left the site at which it was made, or spread into the glass. A level to a charge that stayed includes that rearrangement, which needn't be undone when the carrier returns.", "HSE06": 1.75, "HISS": 2.2, "TASK": 1.37, "r²SCAN": 1.45}, {"member": "a dangling bond on C, backed by three Si, at H185, 1.0 Å into the 4H-SiC from interface 2, the C face, (000-1), of 4H-SiC under SiO₂", "note": "The stack was built round an H atom at this site, so a larger passivant may have less room than one that was there as the insulator grew. With the passivant: In HSE06's charge +2 every held start rebonded, so that the defect left the site at which it was made, or spread into the glass. A level to a charge that stayed includes that rearrangement, which needn't be undone when the carrier returns.", "HSE06": 0.6, "HISS": 0.76, "TASK": 0.25, "r²SCAN": 0.29}, {"member": "a dangling bond on C, backed by three Si, at H187, 0.9 Å into the 4H-SiC from interface 2, the C face, (000-1), of 4H-SiC under SiO₂", "note": "The stack was built round an H atom at this site, so a larger passivant may have less room than one that was there as the insulator grew.", "HSE06": 0.62, "HISS": 0.8, "TASK": 0.33, "r²SCAN": 0.32}], "agreement": {"margin": 0.05, "HISS against HSE06": {"on_each_member's_sign": {"agree": 3, "disagree": 0}, "on_each_pair's_order": {"agree": 2, "disagree": 0, "too_close_to_tell": 1}, "mean_difference": 0.263, "mean_absolute_difference_as_percent_of_the_mean_size": 26.6, "mean_absolute_difference_in_changes_between_members_as_percent_of_their_mean_size": 25.2}, "TASK against HSE06": {"on_each_member's_sign": {"agree": 3, "disagree": 0}, "on_each_pair's_order": {"agree": 2, "disagree": 0, "too_close_to_tell": 1}, "mean_difference": -0.34, "mean_absolute_difference_as_percent_of_the_mean_size": 34.3, "mean_absolute_difference_in_changes_between_members_as_percent_of_their_mean_size": 7.8}, "r²SCAN against HSE06": {"on_each_member's_sign": {"agree": 3, "disagree": 0}, "on_each_pair's_order": {"agree": 2, "disagree": 0, "too_close_to_tell": 1}, "mean_difference": -0.303, "mean_absolute_difference_as_percent_of_the_mean_size": 30.6, "mean_absolute_difference_in_changes_between_members_as_percent_of_their_mean_size": 0.9}}}]}